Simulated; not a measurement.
{"formula": "Rb2Pt(IO3)6", "space_group": "R-3", "property": "Bader charges", "method": {"name": "r²SCAN, with Bader's analysis of the density", "program": "our DFT code", "known_error": "In our tests on over 100 crystals, our DFT code's and VASP's mean charges of an element differed by 0.01 e in the median, and by about 0.3 e at most, in perchlorates, where our DFT code's match a calculation with all the electrons."}, "notes": ["Sites are numbered by element in the order of the structure's list, and are given only where an element's atoms differ by 0.05 e or more.", "A Bader charge is not an oxidation state: in a salt it's usually smaller, and in an alloy it also counts how the atoms share the space.", "Our own script averages the atoms' charges, and gives any maximum of the density on a bond between two like atoms of a non-metal or metalloid to those atoms.", "The values leave out spin–orbit coupling.", "The remaining notes are on the crystal's structure and ground state.", "In our tests on compounds of Rh, Ir, Pd, Pt or Au with oxygen or a halogen, the gap in r²SCAN was typically 30 to 50% narrower than HSE06's, which may itself be too wide.", "With spin–orbit coupling a gap in r²SCAN is usually too narrow, so it needn't be nearer the real one than the gap without."], "structure": {"cell": {"a": 11.43, "c": 11.498}, "sites": [["Rb", "6c", 0, 0, 0.3326], ["Pt", "3a", 0, 0, 0], ["I", "18f", 0.0226, 0.4125, 0.7744], ["O", "18f", 0.0467, 0.5711, 0.3617], ["O", "18f", 0.0624, 0.5361, 0.1234], ["O", "18f", 0.0757, 0.9162, 0.1072]], "relaxed_in": "r²SCAN", "starting_structure": "a calculated one from the Materials Cloud three-dimensional crystals database, as copied in the data set Massive Atomic Diversity"}, "values": {"mean_charges_e": {"Rb": 0.9, "Pt": 1.72, "I": 2.68, "O": -1.09}, "charges_of_unlike_sites_e": {"O1": -1.13, "O2": -1.1, "O3": -1.03}, "mean_basin_volumes_Å3": {"Rb": 24.6, "Pt": 12.4, "I": 16.6, "O": 15.1}}, "ground_state": {"method": "r²SCAN", "program": "our DFT code", "energy_above_hull_meV_per_atom": 0, "magnetic_order": "none"}, "run_times": {"this_property": ["Our DFT code, r²SCAN single point with Bader charges (27 atoms, 100 k-points): 16 s on 16 vCPUs (AMD EPYC)."]}}